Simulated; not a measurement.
{"formula": "C15H12N6OPbS2", "space_group": "P-1", "property": "orbital make-up of the electronic states", "method": {"name": "r²SCAN+rVV10, with Löwdin's projections of the states", "program": "our DFT code", "known_error": "In our tests on 61 crystals, our DFT code and VASP agreed within 0.05 eV on a centre and 1 point on a share nine times in ten, but another choice of orbitals often changes a share by 10 to 60% of itself, and typically moves a centre by 0.1 eV, or by 0.3 for an early metal's d and 0.7 for a metal's p."}, "notes": ["Our DFT code projects the states on free atoms' orbitals, made orthogonal by Löwdin's method, and our own script averages over energy, so counts and shares are approximate.", "A shell's centre is the mean energy of the middle 80% of its filled states, over all its element's atoms, and its marks are the means around their 10% and 90% points. Its count includes its share of the bonds, so a formally empty shell has one too.", "Energies are from the valence-band top, and states are counted down to −12 eV, or −17 for Pb 6s. A shell may have gaps between its marks, so its centre is a mean and needn't be a level. Weight in a distant band can pull a mark far out, and the centre too.", "The shares of the highest filled and the lowest empty state are means over any states that are degenerate with them. Those within 0.3 eV can differ, since a flatter band nearby can outweigh that state.", "The rest of the states lies in shells that aren't named, such as most elements' outer s, or in no orbital, as between the atoms.", "These states are calculated without spin–orbit coupling, which would split Pb 6p.", "The remaining notes are on the crystal's structure and ground state.", "The gap in r²SCAN+rVV10 is typically 20 to 30% too narrow, by our tests."], "caution": "Some of these results are doubtful; see the notes after them.", "structure": {"cell": {"a": 8.81, "b": 8.954, "c": 10.921, "alpha": 84.27, "beta": 89.14, "gamma": 84.11}, "sites": [["Pb", "2i", 0.1286, 0.288, 0.2104], ["C", "2i", 0.0249, 0.8872, 0.1745], ["C", "2i", 0.0423, 0.167, 0.9247], ["C", "2i", 0.0731, 0.0671, 0.7229], ["C", "2i", 0.1072, 0.7607, 0.5469], ["C", "2i", 0.1579, 0.5896, 0.386], ["C", "2i", 0.1784, 0.4763, 0.8887], ["C", "2i", 0.1818, 0.898, 0.1696], ["C", "2i", 0.1864, 0.8, 0.9739], ["C", "2i", 0.1956, 0.1629, 0.6785], ["C", "2i", 0.2143, 0.6924, 0.4574], ["C", "2i", 0.2638, 0.8527, 0.068], ["C", "2i", 0.3686, 0.7149, 0.4469], ["C", "2i", 0.3916, 0.5374, 0.2957], ["C", "2i", 0.4084, 0.0972, 0.3439], ["C", "2i", 0.4575, 0.6366, 0.3636], ["O", "2i", -0.0051, 0.6949, 0.5831], ["N", "2i", 0.0356, 0.7918, 0.9769], ["N", "2i", 0.0472, 0.9424, 0.6809], ["N", "2i", 0.0768, 0.5165, 0.8199], ["N", "2i", 0.1376, 0.8921, 0.5878], ["N", "2i", 0.2443, 0.5131, 0.3075], ["N", "2i", 0.3316, 0.0627, 0.4291], ["H", "2i", 0.0395, 0.5674, 0.3936], ["H", "2i", 0.1645, 0.1745, 0.926], ["H", "2i", 0.1872, 0.1929, 0.5793], ["H", "2i", 0.1871, 0.2659, 0.7244], ["H", "2i", 0.2175, 0.956, 0.5427], ["H", "2i", 0.2382, 0.9371, 0.2461], ["H", "2i", 0.246, 0.7634, 0.8929], ["H", "2i", 0.308, 0.1002, 0.6955], ["H", "2i", 0.3862, 0.8573, 0.0619], ["H", "2i", 0.4189, 0.7899, 0.5029], ["H", "2i", 0.4221, 0.3502, 0.6474], ["H", "2i", 0.4586, 0.4734, 0.2309], ["S", "2i", 0.3193, 0.4156, 0.9797], ["S", "2i", 0.5062, 0.1472, 0.2215]], "relaxed_in": "r²SCAN+rVV10", "starting_structure": "a measured one from the Crystallography Open Database"}, "values": {"filled_shells": {"Pb 6s": {"electrons_per_atom": 1.9, "centre_eV": -5.74, "lower_mark_eV": -8.6, "upper_mark_eV": -0.8}, "Pb 6p": {"electrons_per_atom": 1.1, "centre_eV": -3.4, "lower_mark_eV": -6.6, "upper_mark_eV": -1.0}, "C 2p": {"electrons_per_atom": 2.6, "centre_eV": -5.14, "lower_mark_eV": -9.5, "upper_mark_eV": -1.8}, "O 2p": {"electrons_per_atom": 4.6, "centre_eV": -3.88, "lower_mark_eV": -7.7, "upper_mark_eV": -1.3}, "N 2p": {"electrons_per_atom": 3.5, "centre_eV": -4.06, "lower_mark_eV": -9.2, "upper_mark_eV": -0.6}, "H 1s": {"electrons_per_atom": 0.7, "centre_eV": -6.12, "lower_mark_eV": -10.3, "upper_mark_eV": -3.3}, "S 3p": {"electrons_per_atom": 4.3, "centre_eV": -1.7, "lower_mark_eV": -5.7, "upper_mark_eV": -0.1}}, "shares_within_0.3_eV_of_the_valence_band_top_percent": {"S 3p": 64, "N 2p": 27, "C 2p": 3, "Pb 6s": 2, "O 2p": 1, "the rest": 2}, "shares_within_0.3_eV_of_the_conduction_band_bottom_percent": {"C 2p": 73, "N 2p": 11, "O 2p": 8, "H 1s": 2, "Pb 6p": 1, "the rest": 4}, "shares_of_the_highest_filled_state_percent": {"S 3p": 64, "N 2p": 29, "C 2p": 3, "O 2p": 1, "the rest": 2}, "shares_of_the_lowest_empty_state_percent": {"C 2p": 70, "N 2p": 12, "O 2p": 8, "H 1s": 3, "Pb 6p": 2, "the rest": 4}}, "ground_state": {"method": "r²SCAN+rVV10", "program": "our DFT code", "energy_above_hull_meV_per_atom": 252, "magnetic_order": "none"}, "notes_on_the_results": {"notes": ["What a shell has below the lowest energy that is counted, as in the 2s bands of N, O and F, is left out, so its count can be short. That limit may run through a band here, so the marks and centres of H 1s may depend on it."]}, "run_times": {"this_property": ["Our DFT code, r²SCAN+rVV10 single point with density of states (74 atoms, 3×3×3 k-mesh, 245-point k-mesh for the density of states): 3.6 min on 16 vCPUs (AMD EPYC)."]}}